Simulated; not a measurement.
{"formula": "Sr2Pd4Sn3", "space_group": "Cmce", "property": "electric field gradients and quadrupole couplings", "method": {"name": "r²SCAN", "program": "our DFT code", "known_error": "In our tests on 74 crystals, 83 quadrupole couplings of various elements lay typically 10% from the measured ones, and within 25% four times in five, though small ones can be far off."}, "notes": ["The gradients are for atoms at rest. Vzz is the tensor's principal value of largest size. A coupling is the size of eQVzz/h, for the isotope's tabulated quadrupole moment Q (Stone, IAEA, INDC(NDS)-0833, 2021). A site's number counts its element's sites in the structure's order.", "Spin–orbit coupling is left out, which can move the gradients at and beside Sn. In our tests it moved some heavy elements' by next to nothing, and Bi's in Bi₂Se₃ by over half."], "caution": "Some of these results are doubtful; see the notes after them.", "values": {"sites": {"Sr": {"Vzz_1e21_V_per_m2": 3.68, "asymmetry": 0.43, "isotope": "87Sr", "quadrupole_coupling_size_MHz": 27.1, "highest_NQR_line_MHz": 4.45}, "Pd1": {"Vzz_1e21_V_per_m2": 10.5, "asymmetry": 0.08, "Vzz_axis": "towards a neighbouring Sr", "isotope": "105Pd", "quadrupole_coupling_size_MHz": 168, "highest_NQR_line_MHz": 50.2}, "Pd2": {"Vzz_1e21_V_per_m2": -2.1, "asymmetry": 0.22, "Vzz_axis": "at 78° to its shortest bond (to Sn)", "isotope": "105Pd", "quadrupole_coupling_size_MHz": 33.5, "highest_NQR_line_MHz": 9.96}, "Sn1": {"Vzz_1e21_V_per_m2": 7.72, "asymmetry": 0.19}, "Sn2": {"Vzz_1e21_V_per_m2": -12.7, "asymmetry": 0.75}}}, "structure": {"cell": {"a": 6.304, "b": 16.612, "c": 7.542}, "sites": [["Sr", "8f", 0, 0.1011, 0.4146], ["Pd", "8e", 0.25, 0.4277, 0.25], ["Pd", "8f", 0, 0.1711, 0.0118], ["Sn", "4a", 0, 0, 0], ["Sn", "8e", 0.25, 0.2628, 0.25]], "relaxed_in": "r²SCAN", "starting_structure": "a calculated one from the Alexandria database"}, "ground_state": {"method": "r²SCAN", "program": "our DFT code", "energy_above_hull_meV_per_atom": 31, "magnetic_order": "none"}, "notes_on_the_results": {"notes": ["At Pd2, a coarser mesh of k-points changes the gradient by 11%.", "By Löwdin's projections, Pd1's d orbitals hold 9.41 electrons, and dxy + dx²−y² − (dxz + dyz)/2 − dz² is −0.09, with z along the axis of Vzz; Pd2's d orbitals hold 9.36 electrons, and dxy + dx²−y² − (dxz + dyz)/2 − dz² is +0.02, with z along the axis of Vzz. These counts move charge from anions to cations, so they compare only between sites with like neighbours, and to about 0.03 electron. A positive imbalance makes Vzz more positive, but uneven p orbitals, which aren't counted, often outweigh it.", "The gradient at Pd1 and Pd2 is what is left of large parts that cancel. In our repeats of gradients over 0.3 × 10²¹ V/m² that passed our other checks, our DFT code's and VASP's sizes differed by over a quarter at 3 of 36 sites of Pd and 12 of 55 of Pt.", "At Sr, Sn1 and Sn2, a coarser mesh of k-points may change the gradient by up to a quarter, or by 0.04 × 10²¹ V/m² where it is small."]}, "run_times": {"this_property": ["Our DFT code, r²SCAN single point with electric field gradients, 2 runs (18 atoms): 25 s (480 k-points) and 26 s (216 k-points) on 16 vCPUs (Intel Xeon).", "Our DFT code, r²SCAN single point (18 atoms, 216 k-points): 21 s on 16 vCPUs (Intel Xeon).", "Together these used 19 vCPU-minutes."]}}